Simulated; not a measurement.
{"material": "amorphous GaLaO₃ on 4H-SiC", "family": "amorphous insulators on GaN and silicon carbide", "design": {"channel": "4H-SiC", "host": "La", "guest": "Ga", "share": 0.5, "nitrogen": 0}, "what": "one periodic stack of amorphous GaLaO₃ and 4H-SiC(0001), with two interfaces", "formula": "Ga19La19C120H24O69Si120", "method": "Quenched from the melt with the learned potential PET-MAD, and partly relaxed in r²SCAN with the channel's inner planes held. The barriers use this stack's line-up, HSE06 edges for the channel, and dielectric-dependent PBE0 edges for the vibrating glass. The channel is two mirrored halves, whose backs are capped with hydrogen and face each other across a gap.", "check_against_measurements": {"summary": "Barriers for holes were compared with 18 photoemission values from three groups, mostly of simple oxides on GaN. A change of insulator within one group's values was 0.63 eV off, against 1.03 eV for predicting no change, but among the metal oxides alone it was hardly better than predicting no change. Barriers for electrons failed the same check (1.6 eV off, no better than no change), and oxynitrides, the interface's own dipole and the other properties are unchecked.", "properties": {"barrier for holes": {"bar": "missed, with an error in a change of 0.63 eV, where 0.5 was allowed and predicting no change gives 1.03", "least_change_taken_as_resolved": "0.65 eV"}}, "failed": {"barrier for electrons": "an error in a change of 1.63 eV, against a bar of 0.50 and 1.60 for predicting no change"}}, "known_limit": "Against 12 measured cases on GaN and SiC, ten of this method's conduction edges were within about 0.8 eV, as often high as low. MgO's was about 3 eV too low, and that of an oxide of Al and Ti 1.5 eV too high. So a change in the barrier for electrons between insulators was no better than predicting none.", "caveats": ["By our own rule, a cell is partly crystallised if its cations' strongest Bragg peak is over half a perfect crystal's. Glassy ones have 0.15 to 0.4 of it, and some lie between.", "The hybrid's gaps of these glasses can miss those of real films by about 2 eV either way. Silica's is 9.9 eV against a measured 8.9 (Afanas'ev and Stesmans, 2000), and MgO's barriers on GaN are 2.3 eV for holes and 0.1 for electrons, against a measured 1.2 and 2.8 (Supardan and colleagues, 2019)."], "quench_ps": 13.8, "partly_crystallised": false, "strongest_bragg_peak_of_the_cations": 0.329, "barriers_ev": {"electrons": 0.219, "holes": 1.92}, "r2scan_gap_at_one_k_point_ev": 2.631, "largest_force_left_ev_angstrom": 0.169, "structure_from_learned_potential": {"lattice_angstrom": [[9.228, 5.328, 0.0], [-9.228, 5.328, 0.0], [0.0, 0.0, 45.539]], "sites_fractional": [["Si", 0.9996, 0.4985, 0.5996], ["Si", 0.1584, 0.8303, 0.6003], ["Si", 0.9982, 0.0003, 0.6017], ["Si", 0.1686, 0.3316, 0.6028], ["Si", 0.3298, 0.6667, 0.6034], ["Si", 0.3311, 0.1629, 0.6034], ["Si", 0.5004, 0.4943, 0.6022], ["Si", 0.6647, 0.8302, 0.6029], ["Si", 0.4981, 0.9975, 0.6032], ["Si", 0.6684, 0.3316, 0.6022], ["Si", 0.8328, 0.6667, 0.5988], ["Si", 0.8363, 0.1684, 0.6032], ["C", 0.166, 0.6663, 0.5876], ["C", 0.3316, 0.9981, 0.589], ["C", 0.1673, 0.1651, 0.5886], ["C", 0.3343, 0.5004, 0.5894], ["C", 0.4984, 0.8316, 0.5892], ["C", 0.4991, 0.3277, 0.5889], ["C", 0.6636, 0.6641, 0.588], ["C", 0.8311, 0.9991, 0.589], ["C", 0.6669, 0.1647, 0.5893], ["C", 0.8317, 0.4978, 0.587], ["C", 0.9963, 0.8351, 0.5865], ["C", 0.002, 0.3318, 0.5881], ["Si", 0.1672, 0.6667, 0.5463], ["Si", 0.3334, 0.0002, 0.5469], ["Si", 0.167, 0.1664, 0.5468], ["Si", 0.3334, 0.5004, 0.5472], ["Si", 0.4996, 0.8329, 0.5471], ["Si", 0.4995, 0.3319, 0.5468], ["Si", 0.6655, 0.6664, 0.5464], ["Si", 0.8327, 0.9998, 0.547], ["Si", 0.6667, 0.1662, 0.5471], ["Si", 0.8326, 0.4991, 0.5459], ["Si", 0.9994, 0.8342, 0.5457], ["Si", 0.0004, 0.3326, 0.5466], ["C", 0.1667, 0.5, 0.5328], ["C", 0.3333, 0.8333, 0.5328], ["C", 0.1667, 1.0, 0.5328], ["C", 0.3333, 0.3333, 0.5328], ["C", 0.5, 0.6667, 0.5328], ["C", 0.5, 0.1667, 0.5328], ["C", 0.6667, 0.5, 0.5328], ["C", 0.8333, 0.8333, 0.5328], ["C", 0.6667, 1.0, 0.5328], ["C", 0.8333, 0.3333, 0.5328], ["C", 0.0, 0.6667, 0.5328], ["C", 0.0, 0.1667, 0.5328], ["Si", 0.1667, 0.5, 0.4912], ["Si", 0.3333, 0.8333, 0.4912], ["Si", 0.1667, 1.0, 0.4912], ["Si", 0.3333, 0.3333, 0.4912], ["Si", 0.5, 0.6667, 0.4912], ["Si", 0.5, 0.1667, 0.4912], ["Si", 0.6667, 0.5, 0.4912], ["Si", 0.8333, 0.8333, 0.4912], ["Si", 0.6667, 1.0, 0.4912], ["Si", 0.8333, 0.3333, 0.4912], ["Si", 0.0, 0.6667, 0.4912], ["Si", 0.0, 0.1667, 0.4912], ["C", 0.1667, 0.6667, 0.4773], ["C", 0.3333, 0.0, 0.4773], ["C", 0.1667, 0.1667, 0.4773], ["C", 0.3333, 0.5, 0.4773], ["C", 0.5, 0.8333, 0.4773], ["C", 0.5, 0.3333, 0.4773], ["C", 0.6667, 0.6667, 0.4773], ["C", 0.8333, 0.0, 0.4773], ["C", 0.6667, 0.1667, 0.4773], ["C", 0.8333, 0.5, 0.4773], ["C", 0.0, 0.8333, 0.4773], ["C", 0.0, 0.3333, 0.4773], ["Si", 0.1667, 0.6667, 0.4359], ["Si", 0.3333, 0.0, 0.4359], ["Si", 0.1667, 0.1667, 0.4359], ["Si", 0.3333, 0.5, 0.4359], ["Si", 0.5, 0.8333, 0.4359], ["Si", 0.5, 0.3333, 0.4359], ["Si", 0.6667, 0.6667, 0.4359], ["Si", 0.8333, 0.0, 0.4359], ["Si", 0.6667, 0.1667, 0.4359], ["Si", 0.8333, 0.5, 0.4359], ["Si", 0.0, 0.8333, 0.4359], ["Si", 0.0, 0.3333, 0.4359], ["C", 1.0, 0.5, 0.4222], ["C", 0.1667, 0.8333, 0.4222], ["C", 0.0, 0.0, 0.4222], ["C", 0.1667, 0.3333, 0.4222], ["C", 0.3333, 0.6667, 0.4222], ["C", 0.3333, 0.1667, 0.4222], ["C", 0.5, 0.5, 0.4222], ["C", 0.6667, 0.8333, 0.4222], ["C", 0.5, 1.0, 0.4222], ["C", 0.6667, 0.3333, 0.4222], ["C", 0.8333, 0.6667, 0.4222], ["C", 0.8333, 0.1667, 0.4222], ["Si", 1.0, 0.5, 0.3806], ["Si", 0.1667, 0.8333, 0.3806], ["Si", 0.0, 0.0, 0.3806], ["Si", 0.1667, 0.3333, 0.3806], ["Si", 0.3333, 0.6667, 0.3806], ["Si", 0.3333, 0.1667, 0.3806], ["Si", 0.5, 0.5, 0.3806], ["Si", 0.6667, 0.8333, 0.3806], ["Si", 0.5, 1.0, 0.3806], ["Si", 0.6667, 0.3333, 0.3806], ["Si", 0.8333, 0.6667, 0.3806], ["Si", 0.8333, 0.1667, 0.3806], ["C", 0.1667, 0.6667, 0.3668], ["C", 0.3333, 0.0, 0.3668], ["C", 0.1667, 0.1667, 0.3668], ["C", 0.3333, 0.5, 0.3668], ["C", 0.5, 0.8333, 0.3668], ["C", 0.5, 0.3333, 0.3668], ["C", 0.6667, 0.6667, 0.3668], ["C", 0.8333, 0.0, 0.3668], ["C", 0.6667, 0.1667, 0.3668], ["C", 0.8333, 0.5, 0.3668], ["C", 0.0, 0.8333, 0.3668], ["C", 0.0, 0.3333, 0.3668], ["H", 0.1667, 0.6667, 0.3433], ["H", 0.3333, 0.0, 0.3433], ["H", 0.1667, 0.1667, 0.3433], ["H", 0.3333, 0.5, 0.3433], ["H", 0.5, 0.8333, 0.3433], ["H", 0.5, 0.3333, 0.3433], ["H", 0.6667, 0.6667, 0.3433], ["H", 0.8333, 0.0, 0.3433], ["H", 0.6667, 0.1667, 0.3433], ["H", 0.8333, 0.5, 0.3433], ["H", 0.0, 0.8333, 0.3433], ["H", 0.0, 0.3333, 0.3433], ["Si", 0.0002, 0.5002, 0.0006], ["Si", 0.1641, 0.8315, 0.0026], ["Si", 0.0037, 0.9992, 0.0011], ["Si", 0.1682, 0.335, 0.9998], ["Si", 0.3298, 0.6625, 0.999], ["Si", 0.3338, 0.1686, 0.0018], ["Si", 0.5025, 0.501, 0.0003], ["Si", 0.6647, 0.8327, 0.9988], ["Si", 0.5001, 0.9998, 0.0], ["Si", 0.6673, 0.3331, 0.9977], ["Si", 0.8321, 0.6672, 0.0007], ["Si", 0.8326, 0.1642, 0.9988], ["C", 0.1661, 0.6654, 0.0143], ["C", 0.3325, 0.0003, 0.0138], ["C", 0.1685, 0.1701, 0.0142], ["C", 0.3342, 0.4998, 0.0137], ["C", 0.497, 0.8313, 0.0129], ["C", 0.5019, 0.3336, 0.0136], ["C", 0.6665, 0.6675, 0.0135], ["C", 0.8336, 0.9987, 0.0133], ["C", 0.6668, 0.1666, 0.013], ["C", 0.8329, 0.4991, 0.0132], ["C", 0.9988, 0.8309, 0.0152], ["C", 0.0005, 0.3332, 0.0127], ["Si", 0.1665, 0.6662, 0.0557], ["Si", 0.3335, 0.0003, 0.0557], ["Si", 0.1671, 0.1679, 0.0557], ["Si", 0.3336, 0.5, 0.0553], ["Si", 0.4996, 0.8329, 0.0549], ["Si", 0.5007, 0.3335, 0.0553], ["Si", 0.6666, 0.6671, 0.0552], ["Si", 0.8328, 0.9996, 0.0549], ["Si", 0.6668, 0.1668, 0.0548], ["Si", 0.833, 0.4995, 0.0551], ["Si", 0.9993, 0.8325, 0.0561], ["Si", 0.0, 0.3332, 0.0551], ["C", 0.1667, 0.5, 0.069], ["C", 0.3333, 0.8333, 0.069], ["C", 0.1667, 1.0, 0.069], ["C", 0.3333, 0.3333, 0.069], ["C", 0.5, 0.6667, 0.069], ["C", 0.5, 0.1667, 0.069], ["C", 0.6667, 0.5, 0.069], ["C", 0.8333, 0.8333, 0.069], ["C", 0.6667, 1.0, 0.069], ["C", 0.8333, 0.3333, 0.069], ["C", 0.0, 0.6667, 0.069], ["C", 0.0, 0.1667, 0.069], ["Si", 0.1667, 0.5, 0.1106], ["Si", 0.3333, 0.8333, 0.1106], ["Si", 0.1667, 1.0, 0.1106], ["Si", 0.3333, 0.3333, 0.1106], ["Si", 0.5, 0.6667, 0.1106], ["Si", 0.5, 0.1667, 0.1106], ["Si", 0.6667, 0.5, 0.1106], ["Si", 0.8333, 0.8333, 0.1106], ["Si", 0.6667, 1.0, 0.1106], ["Si", 0.8333, 0.3333, 0.1106], ["Si", 0.0, 0.6667, 0.1106], ["Si", 0.0, 0.1667, 0.1106], ["C", 0.1667, 0.6667, 0.1244], ["C", 0.3333, 0.0, 0.1244], ["C", 0.1667, 0.1667, 0.1244], ["C", 0.3333, 0.5, 0.1244], ["C", 0.5, 0.8333, 0.1244], ["C", 0.5, 0.3333, 0.1244], ["C", 0.6667, 0.6667, 0.1244], ["C", 0.8333, 0.0, 0.1244], ["C", 0.6667, 0.1667, 0.1244], ["C", 0.8333, 0.5, 0.1244], ["C", 0.0, 0.8333, 0.1244], ["C", 0.0, 0.3333, 0.1244], ["Si", 0.1667, 0.6667, 0.1659], ["Si", 0.3333, 0.0, 0.1659], ["Si", 0.1667, 0.1667, 0.1659], ["Si", 0.3333, 0.5, 0.1659], ["Si", 0.5, 0.8333, 0.1659], ["Si", 0.5, 0.3333, 0.1659], ["Si", 0.6667, 0.6667, 0.1659], ["Si", 0.8333, 0.0, 0.1659], ["Si", 0.6667, 0.1667, 0.1659], ["Si", 0.8333, 0.5, 0.1659], ["Si", 0.0, 0.8333, 0.1659], ["Si", 0.0, 0.3333, 0.1659], ["C", 1.0, 0.5, 0.1796], ["C", 0.1667, 0.8333, 0.1796], ["C", 0.0, 0.0, 0.1796], ["C", 0.1667, 0.3333, 0.1796], ["C", 0.3333, 0.6667, 0.1796], ["C", 0.3333, 0.1667, 0.1796], ["C", 0.5, 0.5, 0.1796], ["C", 0.6667, 0.8333, 0.1796], ["C", 0.5, 1.0, 0.1796], ["C", 0.6667, 0.3333, 0.1796], ["C", 0.8333, 0.6667, 0.1796], ["C", 0.8333, 0.1667, 0.1796], ["Si", 1.0, 0.5, 0.2212], ["Si", 0.1667, 0.8333, 0.2212], ["Si", 0.0, 0.0, 0.2212], ["Si", 0.1667, 0.3333, 0.2212], ["Si", 0.3333, 0.6667, 0.2212], ["Si", 0.3333, 0.1667, 0.2212], ["Si", 0.5, 0.5, 0.2212], ["Si", 0.6667, 0.8333, 0.2212], ["Si", 0.5, 1.0, 0.2212], ["Si", 0.6667, 0.3333, 0.2212], ["Si", 0.8333, 0.6667, 0.2212], ["Si", 0.8333, 0.1667, 0.2212], ["C", 0.1667, 0.6667, 0.235], ["C", 0.3333, 0.0, 0.235], ["C", 0.1667, 0.1667, 0.235], ["C", 0.3333, 0.5, 0.235], ["C", 0.5, 0.8333, 0.235], ["C", 0.5, 0.3333, 0.235], ["C", 0.6667, 0.6667, 0.235], ["C", 0.8333, 0.0, 0.235], ["C", 0.6667, 0.1667, 0.235], ["C", 0.8333, 0.5, 0.235], ["C", 0.0, 0.8333, 0.235], ["C", 0.0, 0.3333, 0.235], ["H", 0.1667, 0.6667, 0.2585], ["H", 0.3333, 0.0, 0.2585], ["H", 0.1667, 0.1667, 0.2585], ["H", 0.3333, 0.5, 0.2585], ["H", 0.5, 0.8333, 0.2585], ["H", 0.5, 0.3333, 0.2585], ["H", 0.6667, 0.6667, 0.2585], ["H", 0.8333, 0.0, 0.2585], ["H", 0.6667, 0.1667, 0.2585], ["H", 0.8333, 0.5, 0.2585], ["H", 0.0, 0.8333, 0.2585], ["H", 0.0, 0.3333, 0.2585], ["O", 0.0265, 0.9983, 0.9666], ["O", 0.6773, 0.3564, 0.729], ["Ga", 0.2929, 0.6785, 0.8671], ["O", 0.6628, 0.7993, 0.6974], ["O", 0.258, 0.7814, 0.7231], ["O", 0.842, 0.9327, 0.7646], ["La", 0.6429, 0.6996, 0.745], ["O", 0.0577, 0.067, 0.8987], ["La", 0.7491, 0.2457, 0.9232], ["O", 0.8734, 0.7309, 0.7282], ["O", 0.5607, 0.8798, 0.7499], ["O", 0.8154, 0.2064, 0.8525], ["O", 0.4917, 0.0432, 0.6984], ["La", 0.4728, 0.6165, 0.6693], ["O", 0.0088, 0.352, 0.9113], ["O", 0.4149, 0.0437, 0.7608], ["O", 0.4952, 0.9958, 0.6394], ["La", 0.522, 0.297, 0.6805], ["O", 0.9466, 0.5058, 0.7487], ["O", 0.2369, 0.8004, 0.8499], ["O", 0.3106, 0.6446, 0.9632], ["O", 0.3235, 0.9451, 0.9114], ["O", 0.6706, 0.3374, 0.9621], ["La", 0.6793, 0.0221, 0.6732], ["Ga", 0.7348, 0.2093, 0.8166], ["O", 0.2332, 0.2402, 0.7574], ["O", 0.8383, 0.2187, 0.7053], ["O", 0.4652, 0.3966, 0.8298], ["O", 0.4883, 0.7848, 0.8697], ["O", 0.7149, 0.536, 0.6834], ["La", 0.1744, 0.2934, 0.8789], ["O", 0.1298, 0.9709, 0.6895], ["La", 0.6682, 0.5578, 0.9154], ["Ga", 0.1466, 0.4906, 0.9374], ["La", 0.463, 0.2674, 0.775], ["O", 0.4849, 0.9991, 0.9638], ["O", 0.3858, 0.3891, 0.9093], ["La", 0.065, 0.9506, 0.7541], ["O", 0.3261, 0.1598, 0.6409], ["Ga", 0.9979, 0.6735, 0.9476], ["La", 0.2205, 0.4423, 0.7989], ["O", 0.1872, 0.504, 0.848], ["O", 0.5486, 0.1902, 0.8199], ["O", 0.2236, 0.6585, 0.7822], ["La", 0.3592, 0.9004, 0.8066], ["O", 0.6887, 0.5145, 0.7815], ["La", 0.0373, 0.3718, 0.6743], ["La", 0.4836, 0.8145, 0.9242], ["La", 0.7265, 0.9361, 0.8583], ["O", 0.9984, 0.0054, 0.6384], ["La", 0.8726, 0.9882, 0.9322], ["O", 0.9899, 0.495, 0.6354], ["O", 0.1837, 0.472, 0.7249], ["O", 0.9475, 0.6428, 0.9101], ["Ga", 0.5022, 0.2714, 0.853], ["O", 0.505, 0.4796, 0.6381], ["O", 0.8383, 0.6702, 0.9644], ["O", 0.1713, 0.3213, 0.6387], ["O", 0.5022, 0.4928, 0.9642], ["Ga", 0.2538, 0.3418, 0.7238], ["O", 0.1352, 0.2442, 0.8273], ["O", 0.6446, 0.3542, 0.882], ["O", 0.9155, 0.6603, 0.8526], ["O", 0.8336, 0.1643, 0.9633], ["O", 0.2302, 0.0357, 0.7964], ["Ga", 0.8338, 0.547, 0.7168], ["O", 0.1318, 0.8239, 0.6352], ["Ga", 0.5873, 0.5622, 0.8105], ["O", 0.1803, 0.3436, 0.9623], ["O", 0.8454, 0.1771, 0.6394], ["Ga", 0.4409, 0.9388, 0.7332], ["Ga", 0.9007, 0.77, 0.8242], ["O", 0.7785, 0.1938, 0.7725], ["La", 0.1129, 0.8824, 0.882], ["O", 0.9677, 0.5619, 0.6882], ["Ga", 0.1623, 0.6124, 0.7443], ["Ga", 0.3431, 0.3373, 0.9466], ["La", 0.938, 0.4686, 0.8625], ["Ga", 0.8054, 0.292, 0.7382], ["O", 0.6649, 0.8237, 0.6392], ["O", 0.8376, 0.6653, 0.6347], ["O", 0.9953, 0.9492, 0.8412], ["La", 0.2691, 0.8569, 0.6719], ["O", 0.4596, 0.5582, 0.7821], ["O", 0.7187, 0.7731, 0.9025], ["O", 0.7134, 0.7395, 0.8242], ["O", 0.6409, 0.9907, 0.8111], ["O", 0.978, 0.746, 0.7895], ["Ga", 0.1719, 0.0969, 0.8277], ["Ga", 0.8444, 0.5168, 0.6543], ["O", 0.6563, 0.8298, 0.9634], ["O", 0.1405, 0.2292, 0.6929], ["Ga", 0.8774, 0.5461, 0.7851], ["O", 0.6909, 0.026, 0.9073], ["O", 0.4418, 0.4403, 0.7093], ["La", 0.8779, 0.8134, 0.6755], ["O", 0.683, 0.3425, 0.6391], ["O", 0.1634, 0.8313, 0.9655], ["O", 0.8753, 0.417, 0.8116], ["O", 0.3229, 0.6703, 0.64], ["Ga", 0.1581, 0.1254, 0.662], ["O", 0.248, 0.6232, 0.9071], ["Ga", 0.3238, 0.0004, 0.9476], ["O", 0.3033, 0.1375, 0.8591], ["O", 0.333, 0.1678, 0.9642], ["O", 0.01, 0.5137, 0.9633], ["Ga", 0.7169, 0.9969, 0.7743]]}, "structure_after_r2scan": {"lattice_angstrom": [[9.228, 5.328, 0.0], [-9.228, 5.328, 0.0], [0.0, 0.0, 45.539]], "sites_fractional": [["Si", 0.9989, 0.4985, 0.5996], ["Si", 0.16, 0.8289, 0.6008], ["Si", 0.0002, 0.0014, 0.6012], ["Si", 0.1651, 0.3293, 0.6012], ["Si", 0.3288, 0.6635, 0.6039], ["Si", 0.3327, 0.1637, 0.6028], ["Si", 0.4992, 0.4959, 0.6027], ["Si", 0.6665, 0.8323, 0.603], ["Si", 0.4981, 0.9969, 0.6037], ["Si", 0.668, 0.3333, 0.6028], ["Si", 0.8339, 0.6684, 0.599], ["Si", 0.8362, 0.1687, 0.6032], ["C", 0.1662, 0.6653, 0.5877], ["C", 0.3322, 0.9978, 0.5891], ["C", 0.1685, 0.1652, 0.5878], ["C", 0.3329, 0.4987, 0.5891], ["C", 0.498, 0.8307, 0.5896], ["C", 0.4997, 0.33, 0.5892], ["C", 0.664, 0.665, 0.5882], ["C", 0.8324, 0.0001, 0.5888], ["C", 0.6663, 0.1656, 0.5897], ["C", 0.8314, 0.4987, 0.5872], ["C", 0.9986, 0.8353, 0.5866], ["C", 0.0003, 0.3322, 0.5875], ["Si", 0.1673, 0.6665, 0.5465], ["Si", 0.3334, 0.9999, 0.547], ["Si", 0.1673, 0.1662, 0.5465], ["Si", 0.3334, 0.5002, 0.5471], ["Si", 0.4994, 0.8327, 0.5474], ["Si", 0.4998, 0.3324, 0.547], ["Si", 0.6655, 0.6665, 0.5467], ["Si", 0.8328, 1.0, 0.547], ["Si", 0.6665, 0.1663, 0.5474], ["Si", 0.8324, 0.4992, 0.5461], ["Si", 0.9999, 0.8342, 0.5459], ["Si", 0.9999, 0.3327, 0.5464], ["C", 0.1667, 0.5, 0.5328], ["C", 0.3333, 0.8333, 0.5328], ["C", 0.1667, 1.0, 0.5328], ["C", 0.3333, 0.3333, 0.5328], ["C", 0.5, 0.6667, 0.5328], ["C", 0.5, 0.1667, 0.5328], ["C", 0.6667, 0.5, 0.5328], ["C", 0.8333, 0.8333, 0.5328], ["C", 0.6667, 1.0, 0.5328], ["C", 0.8333, 0.3333, 0.5328], ["C", 0.0, 0.6667, 0.5328], ["C", 0.0, 0.1667, 0.5328], ["Si", 0.1667, 0.5, 0.4912], ["Si", 0.3333, 0.8333, 0.4912], ["Si", 0.1667, 1.0, 0.4912], ["Si", 0.3333, 0.3333, 0.4912], ["Si", 0.5, 0.6667, 0.4912], ["Si", 0.5, 0.1667, 0.4912], ["Si", 0.6667, 0.5, 0.4912], ["Si", 0.8333, 0.8333, 0.4912], ["Si", 0.6667, 1.0, 0.4912], ["Si", 0.8333, 0.3333, 0.4912], ["Si", 0.0, 0.6667, 0.4912], ["Si", 0.0, 0.1667, 0.4912], ["C", 0.1667, 0.6667, 0.4773], ["C", 0.3333, 0.0, 0.4773], ["C", 0.1667, 0.1667, 0.4773], ["C", 0.3333, 0.5, 0.4773], ["C", 0.5, 0.8333, 0.4773], ["C", 0.5, 0.3333, 0.4773], ["C", 0.6667, 0.6667, 0.4773], ["C", 0.8333, 0.0, 0.4773], ["C", 0.6667, 0.1667, 0.4773], ["C", 0.8333, 0.5, 0.4773], ["C", 0.0, 0.8333, 0.4773], ["C", 0.0, 0.3333, 0.4773], ["Si", 0.1667, 0.6667, 0.4359], ["Si", 0.3333, 0.0, 0.4359], ["Si", 0.1667, 0.1667, 0.4359], ["Si", 0.3333, 0.5, 0.4359], ["Si", 0.5, 0.8333, 0.4359], ["Si", 0.5, 0.3333, 0.4359], ["Si", 0.6667, 0.6667, 0.4359], ["Si", 0.8333, 0.0, 0.4359], ["Si", 0.6667, 0.1667, 0.4359], ["Si", 0.8333, 0.5, 0.4359], ["Si", 0.0, 0.8333, 0.4359], ["Si", 0.0, 0.3333, 0.4359], ["C", 1.0, 0.5, 0.4222], ["C", 0.1667, 0.8333, 0.4222], ["C", 0.0, 0.0, 0.4222], ["C", 0.1667, 0.3333, 0.4222], ["C", 0.3333, 0.6667, 0.4222], ["C", 0.3333, 0.1667, 0.4222], ["C", 0.5, 0.5, 0.4222], ["C", 0.6667, 0.8333, 0.4222], ["C", 0.5, 1.0, 0.4222], ["C", 0.6667, 0.3333, 0.4222], ["C", 0.8333, 0.6667, 0.4222], ["C", 0.8333, 0.1667, 0.4222], ["Si", 1.0, 0.5, 0.3806], ["Si", 0.1667, 0.8333, 0.3806], ["Si", 0.0, 0.0, 0.3806], ["Si", 0.1667, 0.3333, 0.3806], ["Si", 0.3333, 0.6667, 0.3806], ["Si", 0.3333, 0.1667, 0.3806], ["Si", 0.5, 0.5, 0.3806], ["Si", 0.6667, 0.8333, 0.3806], ["Si", 0.5, 1.0, 0.3806], ["Si", 0.6667, 0.3333, 0.3806], ["Si", 0.8333, 0.6667, 0.3806], ["Si", 0.8333, 0.1667, 0.3806], ["C", 0.1667, 0.6667, 0.3668], ["C", 0.3333, 0.0, 0.3668], ["C", 0.1667, 0.1667, 0.3668], ["C", 0.3333, 0.5, 0.3668], ["C", 0.5, 0.8333, 0.3668], ["C", 0.5, 0.3333, 0.3668], ["C", 0.6667, 0.6667, 0.3668], ["C", 0.8333, 0.0, 0.3668], ["C", 0.6667, 0.1667, 0.3668], ["C", 0.8333, 0.5, 0.3668], ["C", 0.0, 0.8333, 0.3668], ["C", 0.0, 0.3333, 0.3668], ["H", 0.1667, 0.6667, 0.3433], ["H", 0.3333, 0.0, 0.3433], ["H", 0.1667, 0.1667, 0.3433], ["H", 0.3333, 0.5, 0.3433], ["H", 0.5, 0.8333, 0.3433], ["H", 0.5, 0.3333, 0.3433], ["H", 0.6667, 0.6667, 0.3433], ["H", 0.8333, 0.0, 0.3433], ["H", 0.6667, 0.1667, 0.3433], ["H", 0.8333, 0.5, 0.3433], ["H", 0.0, 0.8333, 0.3433], ["H", 0.0, 0.3333, 0.3433], ["Si", 0.0008, 0.5025, 0.0002], ["Si", 0.1646, 0.8329, 0.0024], ["Si", 0.0036, 0.9998, 0.0003], ["Si", 0.1689, 0.3366, 0.9995], ["Si", 0.3312, 0.6651, 0.9989], ["Si", 0.334, 0.1694, 0.0017], ["Si", 0.5031, 0.5025, 0.9999], ["Si", 0.6656, 0.8352, 0.9985], ["Si", 0.5004, 0.0009, 0.0], ["Si", 0.6677, 0.3341, 0.9978], ["Si", 0.8316, 0.668, 0.0001], ["Si", 0.8339, 0.166, 0.9986], ["C", 0.1669, 0.6669, 0.0141], ["C", 0.3329, 0.0014, 0.0138], ["C", 0.1682, 0.1704, 0.0139], ["C", 0.3348, 0.5014, 0.0134], ["C", 0.4979, 0.8329, 0.0129], ["C", 0.5019, 0.3347, 0.0135], ["C", 0.6668, 0.669, 0.0132], ["C", 0.8345, 0.0003, 0.0131], ["C", 0.6674, 0.1673, 0.0129], ["C", 0.8334, 0.5007, 0.013], ["C", 0.9988, 0.832, 0.0148], ["C", 0.0014, 0.3353, 0.0124], ["Si", 0.1666, 0.6663, 0.0555], ["Si", 0.3334, 0.0004, 0.0556], ["Si", 0.1669, 0.1679, 0.0554], ["Si", 0.3337, 0.5003, 0.055], ["Si", 0.4997, 0.833, 0.0548], ["Si", 0.5007, 0.3336, 0.0551], ["Si", 0.6667, 0.6672, 0.0549], ["Si", 0.8331, 0.9998, 0.0547], ["Si", 0.6669, 0.1667, 0.0546], ["Si", 0.8332, 0.4998, 0.0549], ["Si", 0.9991, 0.8326, 0.0557], ["Si", 0.0003, 0.3336, 0.0548], ["C", 0.1667, 0.5, 0.069], ["C", 0.3333, 0.8333, 0.069], ["C", 0.1667, 1.0, 0.069], ["C", 0.3333, 0.3333, 0.069], ["C", 0.5, 0.6667, 0.069], ["C", 0.5, 0.1667, 0.069], ["C", 0.6667, 0.5, 0.069], ["C", 0.8333, 0.8333, 0.069], ["C", 0.6667, 1.0, 0.069], ["C", 0.8333, 0.3333, 0.069], ["C", 0.0, 0.6667, 0.069], ["C", 0.0, 0.1667, 0.069], ["Si", 0.1667, 0.5, 0.1106], ["Si", 0.3333, 0.8333, 0.1106], ["Si", 0.1667, 1.0, 0.1106], ["Si", 0.3333, 0.3333, 0.1106], ["Si", 0.5, 0.6667, 0.1106], ["Si", 0.5, 0.1667, 0.1106], ["Si", 0.6667, 0.5, 0.1106], ["Si", 0.8333, 0.8333, 0.1106], ["Si", 0.6667, 1.0, 0.1106], ["Si", 0.8333, 0.3333, 0.1106], ["Si", 0.0, 0.6667, 0.1106], ["Si", 0.0, 0.1667, 0.1106], ["C", 0.1667, 0.6667, 0.1244], ["C", 0.3333, 0.0, 0.1244], ["C", 0.1667, 0.1667, 0.1244], ["C", 0.3333, 0.5, 0.1244], ["C", 0.5, 0.8333, 0.1244], ["C", 0.5, 0.3333, 0.1244], ["C", 0.6667, 0.6667, 0.1244], ["C", 0.8333, 0.0, 0.1244], ["C", 0.6667, 0.1667, 0.1244], ["C", 0.8333, 0.5, 0.1244], ["C", 0.0, 0.8333, 0.1244], ["C", 0.0, 0.3333, 0.1244], ["Si", 0.1667, 0.6667, 0.1659], ["Si", 0.3333, 0.0, 0.1659], ["Si", 0.1667, 0.1667, 0.1659], ["Si", 0.3333, 0.5, 0.1659], ["Si", 0.5, 0.8333, 0.1659], ["Si", 0.5, 0.3333, 0.1659], ["Si", 0.6667, 0.6667, 0.1659], ["Si", 0.8333, 0.0, 0.1659], ["Si", 0.6667, 0.1667, 0.1659], ["Si", 0.8333, 0.5, 0.1659], ["Si", 0.0, 0.8333, 0.1659], ["Si", 0.0, 0.3333, 0.1659], ["C", 1.0, 0.5, 0.1796], ["C", 0.1667, 0.8333, 0.1796], ["C", 0.0, 0.0, 0.1796], ["C", 0.1667, 0.3333, 0.1796], ["C", 0.3333, 0.6667, 0.1796], ["C", 0.3333, 0.1667, 0.1796], ["C", 0.5, 0.5, 0.1796], ["C", 0.6667, 0.8333, 0.1796], ["C", 0.5, 1.0, 0.1796], ["C", 0.6667, 0.3333, 0.1796], ["C", 0.8333, 0.6667, 0.1796], ["C", 0.8333, 0.1667, 0.1796], ["Si", 1.0, 0.5, 0.2212], ["Si", 0.1667, 0.8333, 0.2212], ["Si", 0.0, 0.0, 0.2212], ["Si", 0.1667, 0.3333, 0.2212], ["Si", 0.3333, 0.6667, 0.2212], ["Si", 0.3333, 0.1667, 0.2212], ["Si", 0.5, 0.5, 0.2212], ["Si", 0.6667, 0.8333, 0.2212], ["Si", 0.5, 1.0, 0.2212], ["Si", 0.6667, 0.3333, 0.2212], ["Si", 0.8333, 0.6667, 0.2212], ["Si", 0.8333, 0.1667, 0.2212], ["C", 0.1667, 0.6667, 0.235], ["C", 0.3333, 0.0, 0.235], ["C", 0.1667, 0.1667, 0.235], ["C", 0.3333, 0.5, 0.235], ["C", 0.5, 0.8333, 0.235], ["C", 0.5, 0.3333, 0.235], ["C", 0.6667, 0.6667, 0.235], ["C", 0.8333, 0.0, 0.235], ["C", 0.6667, 0.1667, 0.235], ["C", 0.8333, 0.5, 0.235], ["C", 0.0, 0.8333, 0.235], ["C", 0.0, 0.3333, 0.235], ["H", 0.1667, 0.6667, 0.2585], ["H", 0.3333, 0.0, 0.2585], ["H", 0.1667, 0.1667, 0.2585], ["H", 0.3333, 0.5, 0.2585], ["H", 0.5, 0.8333, 0.2585], ["H", 0.5, 0.3333, 0.2585], ["H", 0.6667, 0.6667, 0.2585], ["H", 0.8333, 0.0, 0.2585], ["H", 0.6667, 0.1667, 0.2585], ["H", 0.8333, 0.5, 0.2585], ["H", 0.0, 0.8333, 0.2585], ["H", 0.0, 0.3333, 0.2585], ["O", 0.0231, 0.9984, 0.9656], ["O", 0.6947, 0.3789, 0.7292], ["Ga", 0.2981, 0.6981, 0.866], ["O", 0.6781, 0.8283, 0.6976], ["O", 0.2754, 0.8161, 0.7222], ["O", 0.863, 0.9689, 0.7642], ["La", 0.654, 0.7221, 0.748], ["O", 0.0532, 0.0874, 0.8962], ["La", 0.7692, 0.2721, 0.9237], ["O", 0.8795, 0.7509, 0.7277], ["O", 0.5838, 0.9097, 0.7481], ["O", 0.8409, 0.2378, 0.8505], ["O", 0.5057, 0.0797, 0.6996], ["La", 0.4862, 0.6394, 0.6709], ["O", 0.0271, 0.382, 0.9107], ["O", 0.457, 0.0755, 0.7647], ["O", 0.4944, 0.9947, 0.6399], ["La", 0.5212, 0.3293, 0.6813], ["O", 0.9659, 0.5387, 0.7488], ["O", 0.1979, 0.785, 0.8511], ["O", 0.3155, 0.6534, 0.9628], ["O", 0.3189, 0.9454, 0.9113], ["O", 0.6712, 0.337, 0.9623], ["La", 0.6875, 0.0456, 0.6744], ["Ga", 0.7568, 0.2458, 0.8154], ["O", 0.2451, 0.2517, 0.7533], ["O", 0.8681, 0.2477, 0.7048], ["O", 0.5103, 0.4597, 0.8465], ["O", 0.482, 0.8389, 0.8577], ["O", 0.7199, 0.5543, 0.6831], ["La", 0.1886, 0.3237, 0.8781], ["O", 0.129, 0.0158, 0.6899], ["La", 0.6607, 0.5679, 0.9116], ["Ga", 0.1651, 0.5092, 0.9374], ["La", 0.475, 0.2928, 0.7745], ["O", 0.4832, 0.9982, 0.9638], ["O", 0.3895, 0.3861, 0.9094], ["La", 0.0744, 0.9791, 0.7541], ["O", 0.3294, 0.1616, 0.6404], ["Ga", 0.9975, 0.6788, 0.9475], ["La", 0.2043, 0.4622, 0.7984], ["O", 0.1911, 0.5215, 0.8473], ["O", 0.5744, 0.2367, 0.8203], ["O", 0.2527, 0.7015, 0.7818], ["La", 0.3795, 0.9294, 0.8109], ["O", 0.6937, 0.5315, 0.7846], ["La", 0.064, 0.4045, 0.6743], ["La", 0.4961, 0.8341, 0.9242], ["La", 0.7322, 0.9698, 0.8563], ["O", 0.0086, 0.0116, 0.6376], ["La", 0.8739, 0.9997, 0.9316], ["O", 0.9861, 0.4928, 0.6354], ["O", 0.1992, 0.5018, 0.7262], ["O", 0.9595, 0.6634, 0.9093], ["Ga", 0.5221, 0.2963, 0.8556], ["O", 0.5003, 0.4873, 0.6389], ["O", 0.8366, 0.6708, 0.9638], ["O", 0.1545, 0.3102, 0.637], ["O", 0.5026, 0.4953, 0.9638], ["Ga", 0.2901, 0.3901, 0.7256], ["O", 0.1767, 0.2767, 0.8261], ["O", 0.6641, 0.3642, 0.8852], ["O", 0.8827, 0.6749, 0.8532], ["O", 0.8385, 0.1678, 0.963], ["O", 0.2498, 0.0587, 0.7953], ["Ga", 0.8419, 0.5686, 0.7168], ["O", 0.1394, 0.8178, 0.636], ["Ga", 0.5893, 0.5786, 0.8153], ["O", 0.1843, 0.3485, 0.9621], ["O", 0.8462, 0.1788, 0.6392], ["Ga", 0.459, 0.9702, 0.7345], ["Ga", 0.8977, 0.7942, 0.8233], ["O", 0.8166, 0.2316, 0.7718], ["La", 0.115, 0.9044, 0.8822], ["O", 0.9683, 0.5696, 0.6881], ["Ga", 0.1811, 0.6494, 0.7445], ["Ga", 0.3455, 0.3386, 0.9469], ["La", 0.9494, 0.508, 0.8616], ["Ga", 0.8311, 0.3232, 0.7373], ["O", 0.6704, 0.831, 0.6393], ["O", 0.8428, 0.6722, 0.6348], ["O", 0.0092, 0.9744, 0.8392], ["La", 0.2793, 0.9145, 0.6727], ["O", 0.4475, 0.5403, 0.7871], ["O", 0.6918, 0.783, 0.9014], ["O", 0.7148, 0.7743, 0.8184], ["O", 0.6586, 0.0305, 0.8095], ["O", 0.9825, 0.7713, 0.7895], ["Ga", 0.1914, 0.1163, 0.8272], ["Ga", 0.8465, 0.5234, 0.6545], ["O", 0.6583, 0.8379, 0.963], ["O", 0.2528, 0.3224, 0.687], ["Ga", 0.8867, 0.5737, 0.7848], ["O", 0.6983, 0.0486, 0.9057], ["O", 0.4876, 0.506, 0.7187], ["La", 0.8789, 0.8306, 0.6745], ["O", 0.6802, 0.3488, 0.6399], ["O", 0.1643, 0.8337, 0.9653], ["O", 0.9037, 0.452, 0.8106], ["O", 0.3198, 0.6555, 0.6403], ["Ga", 0.1694, 0.161, 0.6597], ["O", 0.2859, 0.6291, 0.9049], ["Ga", 0.3241, 0.0015, 0.9477], ["O", 0.324, 0.1448, 0.8576], ["O", 0.3335, 0.1685, 0.964], ["O", 0.0128, 0.5196, 0.9627], ["Ga", 0.736, 0.0313, 0.7731]]}, "definitions": "The barrier for holes is the channel's valence edge less the insulator's, and that for electrons is the insulator's conduction edge less the channel's. By our own rule, the glass's valence edge passes over one filled level for every 20 anions, which in oxides usually puts it 0.2 to 0.7 eV under the highest, and with nitrogen can put it further. Its conduction edge passes over up to as many empty levels that are spread over fewer than ten atoms.", "run_times": ["r²SCAN and HSE06 on the channel's crystal (8 atoms): 8 s on 16 vCPUs (Intel Xeon).", "melt, quench and vibrations of the glass with PET-MAD, 6 runs (105 atoms): 1,977 to 2,139 s each on 4 vCPUs (AMD EPYC).", "r²SCAN relaxation of the glass in the DFT code, 6 runs (105 atoms): 121 to 1,697 s each on 16 vCPUs (AMD EPYC).", "levels of the glass in the DFT code, once with HSE06 and twice with dielectric-dependent PBE0, 6 runs (105 atoms): 342 to 593 s each on 16 vCPUs (AMD EPYC, Intel Xeon).", "melt and quench of the insulator on the channel with PET-MAD, 10 runs (275 atoms): 693 to 1,661 s each on 16 vCPUs (AMD EPYC, Intel Xeon).", "r²SCAN relaxation of the stack in the DFT code, 10 runs (371 atoms): 341 to 852 s each on 16 vCPUs (AMD EPYC, Intel Xeon)."]}